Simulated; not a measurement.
{"formula": "Ag5PS4Cl2", "space_group": "Amm2", "property": "orbital make-up of the electronic states", "method": {"name": "r²SCAN, with Löwdin's projections of the states", "program": "our DFT code", "known_error": "In our tests on 61 crystals, our DFT code and VASP agreed within 0.05 eV on a centre and 1 point on a share nine times in ten, but another choice of orbitals often changes a share by 10 to 60% of itself, and typically moves a centre by 0.1 eV, or by 0.3 for an early metal's d and 0.7 for a metal's p."}, "notes": ["Our DFT code projects the states on free atoms' orbitals, made orthogonal by Löwdin's method, and our own script averages over energy, so counts and shares are approximate.", "A shell's centre is the mean energy of the middle 80% of its filled states, over all its element's atoms, and its marks are the means around their 10% and 90% points. Its count includes its share of the bonds, so a formally empty shell has one too.", "Energies are from the valence-band top, and states are counted down to −12 eV, or −17 for P 3p, S 3p and Cl 3p. A shell may have gaps between its marks, so its centre is a mean and needn't be a level. Weight in a distant band can pull a mark far out, and the centre too.", "The shares of the highest filled and the lowest empty state are means over any states that are degenerate with them. Those within 0.3 eV can differ, since a flatter band nearby can outweigh that state.", "The remaining notes are on the crystal's structure and ground state.", "r²SCAN puts Cu's and Ag's filled d levels too high, so such a compound's gap is typically 0.6 to 1.1 eV too narrow, and can close."], "caution": "Some of these results are doubtful; see the notes after them.", "structure": {"cell": {"a": 7.419, "b": 11.22, "c": 6.211}, "sites": [["Ag", "2a", 0, 0, 0], ["Ag", "8f", 0.2803, 0.1945, 0.4562], ["P", "2b", 0.5, 0, 0.0547], ["S", "4c", 0.272, 0, 0.2467], ["S", "4e", 0.5, 0.1463, 0.8524], ["Cl", "4d", 0, 0.1698, 0.7053]], "relaxed_in": "r²SCAN", "starting_structure": "a measured one from the Crystallography Open Database"}, "values": {"filled_shells": {"Ag 4d": {"electrons_per_atom": 9.9, "centre_eV": -2.76, "lower_mark_eV": -4.2, "upper_mark_eV": -1.2}, "P 3p": {"electrons_per_atom": 2.8, "centre_eV": null, "lower_mark_eV": null, "upper_mark_eV": -3.1}, "S 3p": {"electrons_per_atom": 4.7, "centre_eV": -3.18, "lower_mark_eV": null, "upper_mark_eV": -0.4}, "Cl 3p": {"electrons_per_atom": 5.6, "centre_eV": -3.0, "lower_mark_eV": -4.6, "upper_mark_eV": -0.8}}, "shares_within_0.3_eV_of_the_valence_band_top_percent": {"S 3p": 54, "Ag 4d": 33, "Cl 3p": 10, "the rest": 3}, "shares_within_0.3_eV_of_the_conduction_band_bottom_percent": {"S 3p": 12, "Ag 4d": 3, "Cl 3p": 1, "P 3p": 1, "the rest": 83}, "shares_of_the_highest_filled_state_percent": {"S 3p": 55, "Ag 4d": 30, "Cl 3p": 12, "the rest": 2}, "shares_of_the_lowest_empty_state_percent": {"S 3p": 8, "Ag 4d": 3, "P 3p": 1, "the rest": 88}}, "ground_state": {"method": "r²SCAN", "program": "our DFT code", "energy_above_hull_meV_per_atom": 0, "magnetic_order": "none"}, "notes_on_the_results": {"notes": ["Part of P 3p lies far down, among the s bands, which pull its lower mark down to −13.5 eV, and can pull its centre too, which comes out at −7.93 eV, so neither is given as a value.", "Part of S 3p lies far down, among the s bands, which pull its lower mark down to −6.4 eV, so that isn't given as a value.", "The rest of the states lies in shells that aren't named, such as most elements' outer s, or in no orbital, as between the atoms. At the conduction-band bottom it is so large that the named shells are a poor description. Most metals' empty p shells aren't projected on, so their neighbours' counts and shares take in part of that weight."]}, "run_times": {"this_property": ["Our DFT code, r²SCAN single point with density of states (12 atoms, 100 k-points, 800-point k-mesh for the density of states): 39 s on 16 vCPUs (AMD EPYC)."]}}